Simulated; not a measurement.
{"formula": "Sc5Mg4Rh", "space_group": "P4/mmm", "property": "optical response and colour of a metal", "method": {"name": "r²SCAN", "program": "dft", "known_error": "In our tests on 21 metals, its reflectance near 633 nm missed the measured one by 4 percentage points in the median, but by 19 to 28 in copper, TiN and AuAl₂, and in an earlier test by 38 in VN."}, "notes": ["The spectrum is that of independent particles, without local fields or spin–orbit coupling. The free electrons' damping isn't calculated, but taken as 0.1 eV. The transitions between bands are smeared by 0.1 eV, and their lifetimes, which would smooth peaks and dips, are left out.", "A reflectance is a flat surface's at normal incidence, and the colour is that of its mirror reflection in daylight. They and ε are means over polarisations. The film is free-standing and has that mean ε, and the sunlight is AM1.5G. The sphere is far smaller than the wavelength, and a value for a range is a mean over photon energy.", "These are the figures of the magnetic order that is given, and can change much with that order. The plasma energy and colour can be far off if the moments are false.", "The lowest plasmon is taken as the first energy at which ε₁ rises through zero with an ε₂ under 2, or under 5 if that zero is sharp. The strongest peak of energy loss can lie far higher. Over 8 eV ε₁ often grazes zero, so the plasmon can be many eV wide, and another zero could have counted. Its energy hasn't been tested against measurement."], "caution": "The crystal's structure or ground state is in some doubt; see the notes after the results.", "values": {"unscreened_plasma_energy_of_free_electrons_eV": 3.66, "least_unscreened_plasma_energy_over_polarisations_eV": 3.51, "polarisation_of_plasmon_and_onset": "none, as they are those of the mean ε", "lowest_plasmon_eV": 11.88, "interband_onset_eV": null, "reflectance_percent": {"450 nm": 48, "550 nm": 50, "633 nm": 53, "650 nm": 53}, "permittivity_at_633_nm": {"ε1": -3.6, "ε2": 13}, "interband_ε2": {"0.5 eV": 56, "0.75 eV": 33, "1 eV": 23, "1.25 eV": 21, "1.5 eV": 17, "2 eV": 13, "3 eV": 8.7, "5 eV": 7.4}, "plasmonic_quality_−ε1/ε2_at_633_nm": 0.27, "colour_CIELAB": {"L*": 77, "a*": 1, "b*": 3, "C*": 3}, "sunlight_absorbed_by_an_opaque_piece_percent": 42, "daylight_through_a_10_nm_film_percent": 34, "width_of_hyperbolic_range_eV": 0.0, "absorption_of_a_small_sphere_in_water_um2_per_um3": {"400 to 700 nm": 24, "700 to 1350 nm": 7.4}, "mean_interband_ε2_from_800_to_2500_nm": 27}, "structure": {"cell": {"a": 3.356, "c": 19.425}, "sites": [["Sc", "1a", 0, 0, 0], ["Sc", "2g", 0, 0, 0.21], ["Sc", "2g", 0, 0, 0.4223], ["Mg", "2h", 0.5, 0.5, 0.1049], ["Mg", "2h", 0.5, 0.5, 0.3141], ["Rh", "1d", 0.5, 0.5, 0.5]], "relaxed_in": "r²SCAN", "starting_structure": "a calculated one from the Alexandria database"}, "ground_state": {"method": "r²SCAN", "program": "dft", "energy_above_hull_meV_per_atom": 17, "magnetic_order": "ferrimagnetic", "kind_of_order_is_decided_in_this_method": false}, "notes_on_the_results": {"notes": ["The free electrons' plasma energy is 3.66 eV (3.7 across c and 3.5 along c). The mean ε₁ first rises through zero at 3.97 eV, but with an ε₂ of 7.0 that is too damped to count as a plasmon. The lowest zero that is sharp, or has little loss, is the plasmon at 11.88 eV.", "The mean ε₂ of the transitions between bands is already over 1 at 0.3 eV, the lowest energy that is looked at, so no onset is given. A clear window, in which it stays under 1 just above the plasmon, is looked for only where the plasmon lies under 5 eV.", "At 633 nm, by axis, ε is −2.1 + 12i across c and −6.7 + 16i along c. Depending on the polarisation, it reflects 50% across c and 60% along c, a contrast of 10 points.", "The absorption of a small sphere of it in water has no strong, clear peak between 0.5 and 5 eV, but rises to 74 μm² per μm³ by 5 eV. The sphere's plasmon needs ε₁ near −3.5 and a small ε₂.", "From 3.27 eV to 4.16 eV, ε₁ is negative for one polarisation and positive for another, and that is the widest of several such stretches. But to count as hyperbolic it has to be larger in size than ε₂ in both, and no such range is 0.05 eV wide. Within that stretch it comes nearest at 3.60 eV, where ε is −1.3 + 7.6i across c and 1.2 + 7.7i along c.", "The remaining notes are on the crystal's structure and ground state.", "The magnetic order is undecided, since the lowest states are too close to rank with confidence. DFT often gives a metal weak moments that the real one lacks, so this one's may not be real."]}, "run_times": {"this_property": ["r²SCAN single point with independent-particle optics (10 atoms, 484 k-points, 242-point k-mesh for the optics, 151 bands, k·p interpolation between the k-points, spin-polarised): 61 s on 16 vCPUs (AMD EPYC)."]}}